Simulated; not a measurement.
{"formula": "NaAg2SbCl8", "space_group": "P-1", "property": "effective masses", "method": {"name": "r²SCAN+rVV10 without spin–orbit coupling or phonons, as the bare bands' conductivity masses, averaged over each edge's carriers at 300 K", "program": "The DFT code and BoltzTraP2 26.3.1"}, "notes": ["A carrier's mass is the harmonic mean over directions.", "The distance to the next band is the least at one k-point, among the states within 0.1 eV of the edge.", "Coordinates of k are in the reciprocal axes of the conventional cell.", "The remaining notes are on the crystal's structure and ground state.", "r²SCAN+rVV10 puts Cu's and Ag's filled d levels too high, so such a compound's gap is typically 1 to 2 eV too narrow, and can close."], "caution": "Some of these results are doubtful; see the notes after them.", "structure": {"cell": {"a": 6.24, "b": 5.956, "c": 8.112, "alpha": 84.84, "beta": 93.96, "gamma": 88.63}, "sites": [["Na", "1a", 0, 0, 0], ["Ag", "2i", 0.439, 0.5971, 0.7813], ["Sb", "1b", 0, 0, 0.5], ["Cl", "2i", 0.136, 0.2507, 0.2828], ["Cl", "2i", 0.1905, 0.1981, 0.708], ["Cl", "2i", 0.3125, 0.7491, 0.492], ["Cl", "2i", 0.3361, 0.7238, 0.0538]], "relaxed_in": "r²SCAN+rVV10", "starting_structure": "a calculated one from the Alexandria database"}, "values": {"electron_mass_mₑ": 2.4, "electron_masses_by_direction_mₑ": {"at 12° from [1−10]": 1.2, "at 3° from [11−1]": 4.8, "at 5° from [111]": 5.2}, "electron_density_of_states_mass_mₑ": 2.7, "effective_density_of_conduction_states_at_300_K_per_cm3": 1.1e+20, "conduction_bottom_at": "Γ", "distance_to_the_next_conduction_band_eV": 3.5, "hole_mass_mₑ": 7.9, "hole_masses_by_direction_mₑ": {"at 5° from c": 4.2, "at 13° from [1−10]": 11, "at 11° from [110]": 22}, "hole_density_of_states_mass_mₑ": 11, "effective_density_of_valence_states_at_300_K_per_cm3": 8.8e+20, "valence_top_at": "near k = (0.33, 0.41, −0.13)", "distance_to_the_next_valence_band_eV": 0.01}, "ground_state": {"method": "r²SCAN+rVV10", "program": "dft", "energy_above_hull_meV_per_atom": 59, "magnetic_order": "none"}, "notes_on_the_results": {"notes": ["The gap of these bands, 0.83 eV, is well under HSE06's with spin–orbit coupling, 1.49, so their edges may be other states than the real ones, or have other shapes.", "The remaining notes are on the crystal's structure and ground state.", "The crystal's relaxation moved far from the starting structure."], "on_the_method": {"known_error": "We have no test on bands as narrow as its holes', whose masses depend strongly on the functional, and whose real carriers often hop as small polarons."}}, "run_times": {"this_property": ["r²SCAN+rVV10 single point with band energies, 6 runs (12 atoms, 80 k-points): from 10 s (bands at 1 k-point) to 31 s (bands at 269 k-points) on 16 vCPUs, summing to 2.2 min.", "BoltzTraP2, band interpolation and Boltzmann transport (12 atoms, 4 bands, 634 irreducible k-points): 6 s on 4 vCPUs (AMD EPYC).", "Together these used 35 vCPU-minutes."]}}